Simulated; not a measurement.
{"formula": "GdTiO3", "space_group": "Pnma", "property": "vacancy", "of": {"defect": "O vacancy", "site": ["O", "8d", 0.1921, 0.5551, 0.6933], "charge": 0}, "method": {"name": "r²SCAN+U (U = 1.4 eV on Ti) supercell, relaxed in a fixed cell", "program": "dft"}, "notes": ["It is in a ferrimagnetic supercell of 80 atoms that repeats every 10.8 Å.", "With a U, the energy of elemental O has a shift that is fitted to measured formation enthalpies.", "In the compound the chemical potential of O is at most its element's, and wherever it is lower, the vacancy costs less by as much.", "Only the neutral defect was calculated, though in a crystal with a gap a charged one may cost less.", "An element's sites are numbered in the order in which the structure lists them.", "The remaining notes are on the crystal's structure and ground state.", "In our tests on oxides, the gap in r²SCAN with a U missed measured ones by 0.5 eV on average, and was about as often too wide as too narrow.", "r²SCAN+U can choose the wrong magnetic order, or give one to a crystal that really has none."], "caution": "Some of these results are doubtful; see the notes after them.", "values": {"formation_energy_with_its_atom_put_in_its_element_eV": 6.7, "element_as": "O₂'s fitted energy", "change_of_net_moment_muB": 0.0}, "structure": {"cell": {"a": 5.747, "b": 7.658, "c": 5.39}, "sites": [["Gd", "4c", 0.0733, 0.25, 0.4778], ["Ti", "4a", 0, 0, 0], ["O", "4c", 0.4643, 0.25, 0.6157], ["O", "8d", 0.1921, 0.5551, 0.6933]], "relaxed_in": "r²SCAN+U (U = 1.4 eV on Ti)", "starting_structure": "a calculated one from the Materials Project"}, "ground_state": {"method": "r²SCAN+U", "program": "dft", "energy_above_hull_meV_per_atom": 0, "magnetic_order": "ferrimagnetic"}, "notes_on_the_results": {"notes": ["Of the sites that DFT relaxed, the cheapest is O2.", "Relaxing moves the nearest atoms: 2 Ti by 0.04 Å inwards on average; 1 Gd by 0.01 Å outwards.", "The crystal's gap in r²SCAN+U is 1.10 eV, and the vacancy leaves no level deep in it, and no free electrons or holes. Its filled levels lie in the valence band or near it, so any electrons that it frees lie that low, which doesn't rule out a deep donor.", "Taken as a simple anion's, the vacancy frees two electrons. A U can hold them on single atoms, so relaxations were started with them on chosen atoms, and with none chosen. In the lowest, no single atom with a U takes up much of them. Every start ended in that state. Other placements may be lower.", "A learned potential (PET-OMat) gave DFT its first guesses, and found no other low minimum by pushing the atoms around this vacancy. Also relaxed: O1, 0.03 eV higher (its largest move is O's 0.09 Å).", "The remaining notes are on the crystal's structure and ground state.", "The lowest calculated mixture of competing phases rests on the fitted energy of Ti, with which that metal's compounds are usually off by 0.1 eV for each of its atoms, and seldom by over 0.3. Alloys and other metal-rich compounds of Ti are left out in r²SCAN+U, and one of them might lower the mixture."]}, "run_times": {"this_property": ["The learned potential PET-OMat, relaxations of a supercell with a vacancy (79 atoms, 2 defect positions): 47 s on 16 vCPUs (AMD EPYC).", "r²SCAN+U relaxation in a fixed cell, 7 runs (8 k-points, spin-polarised): from 84 s (80 atoms, 4 steps) to 2.4 min (79 atoms, 5 steps) on 16 vCPUs (AMD EPYC), summing to 14 min.", "r²SCAN+U single point, 2 runs (20 atoms, spin-polarised): 20 s (32 k-points) and 28 s (64 k-points) on 4 vCPUs (AMD EPYC).", "r²SCAN+U single point, 2 runs (79 atoms, 16 k-points, spin-polarised): 97 s to 2.0 min each on 16 vCPUs (AMD EPYC).", "Together these used 4.9 vCPU-hours.", "Its runs, timed or not, include those on the perfect crystal, but not any shared ones behind its element's energy."]}}